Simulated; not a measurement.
{"formula": "Cu7Zn3", "space_group": "C2/m", "property": "optical response and colour of a metal", "method": {"name": "r²SCAN", "program": "dft", "known_error": "In our tests on 21 metals, its reflectance near 633 nm missed the measured one by 4 percentage points in the median, but by 19 to 28 in copper, TiN and AuAl₂, and in an earlier test by 38 in VN."}, "notes": ["The spectrum is that of independent particles, without local fields or spin–orbit coupling. The free electrons' damping isn't calculated, but taken as 0.1 eV. The transitions between bands are smeared by 0.1 eV, and their lifetimes, which would smooth peaks and dips, are left out.", "A reflectance is a flat surface's at normal incidence, and the colour is that of its mirror reflection in daylight. They and ε are means over polarisations. The film is free-standing and has that mean ε, and the sunlight is AM1.5G. The sphere is far smaller than the wavelength, and a value for a range is a mean over photon energy. The dip is the lowest clear local minimum from 390 to 750 nm, and its place is only rough.", "r²SCAN puts the filled d bands of Cu too high, so any transitions from them begin too low, in a true metal by some tenths of an eV.", "The lowest plasmon is taken as the first energy at which ε₁ rises through zero with an ε₂ under 2, or under 5 if that zero is sharp. The strongest peak of energy loss can lie far higher. Over 8 eV ε₁ often grazes zero, so the plasmon can be many eV wide, and another zero could have counted. Its energy hasn't been tested against measurement."], "values": {"unscreened_plasma_energy_of_free_electrons_eV": 9.0, "least_unscreened_plasma_energy_over_polarisations_eV": 8.9, "polarisation_of_plasmon_and_onset": "none, as they are those of the mean ε", "lowest_plasmon_eV": 10.51, "interband_onset_eV": null, "reflectance_percent": {"450 nm": 43, "550 nm": 76, "633 nm": 92, "650 nm": 93}, "permittivity_at_633_nm": {"ε1": -15, "ε2": 2.8}, "dip_in_reflectance": {"wavelength_nm": 440, "reflectance_percent": 42}, "interband_ε2": {"0.5 eV": 34, "0.75 eV": 9.6, "1 eV": 5.0, "1.25 eV": 3.0, "1.5 eV": 1.9, "2 eV": 1.9, "3 eV": 8.9, "5 eV": 5.9}, "plasmonic_quality_−ε1/ε2_at_633_nm": 5.4, "colour_CIELAB": {"L*": 90, "a*": 2, "b*": 28, "C*": 28}, "sunlight_absorbed_by_an_opaque_piece_percent": 16, "daylight_through_a_10_nm_film_percent": 53, "width_of_hyperbolic_range_eV": 0.0, "absorption_of_a_small_sphere_in_water_um2_per_um3": {"400 to 700 nm": 28, "700 to 1350 nm": 0.6}, "mean_interband_ε2_from_800_to_2500_nm": 7.6}, "structure": {"cell": {"a": 13.103, "b": 3.659, "c": 5.126, "beta": 101.98}, "sites": [["Cu", "2a", 0, 0, 0], ["Cu", "4i", 0.2, 0, 0.6013], ["Cu", "4i", 0.4001, 0, 0.1964], ["Cu", "4i", 0.4012, 0, 0.6976], ["Zn", "2c", 0, 0, 0.5], ["Zn", "4i", 0.1985, 0, 0.1079]], "relaxed_in": "r²SCAN", "starting_structure": "a calculated one from the Alexandria database"}, "ground_state": {"method": "r²SCAN", "program": "dft", "energy_above_hull_meV_per_atom": 2, "magnetic_order": "none"}, "notes_on_the_results": {"notes": ["The free electrons' plasma energy is 9.00 eV (9.1 at 26° from a, 9.0 along b and 8.9 at 38° from c). With the transitions between bands, the lowest plasmon lies at 10.51 eV, where the mean ε₁ rises through zero and ε₂, with the free electrons' part, is 1.7.", "Up to 8 eV, the mean ε₂ of the transitions between bands has a local peak of 9.5 at 3.2 eV. It is already over 1 at 0.3 eV, the lowest energy that is looked at, so no onset is given. A clear window, in which it stays under 1 just above the plasmon, is looked for only where the plasmon lies under 5 eV.", "Between 0.5 and 5 eV, a small sphere of it in water absorbs with its most prominent peak at 2.57 eV, where its cross-section for each volume is 51 μm² per μm³ and ε is −4.4 + 5.1i for the polarisation that absorbs most. By 5 eV that cross-section has risen further, to 90. The sphere's plasmon needs ε₁ near −3.5 and a small ε₂."]}, "run_times": {"this_property": ["r²SCAN single point with independent-particle optics (10 atoms, 576 k-points, 127 bands, k·p interpolation between the k-points): 73 s on 16 vCPUs (AMD EPYC)."]}}